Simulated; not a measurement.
{"formula": "Y2Al2Sn", "space_group": "Cmmm", "property": "Mössbauer parameters", "of": {"nucleus": "119Sn"}, "method": {"name": "r²SCAN", "program": "dft", "known_error": "In our tests its isomer shifts missed 27 measured ones by 0.12 mm/s on average, and its splittings were typically a quarter off, and too large for tin(II)."}, "notes": ["The parameters are for atoms at rest. Velocities are for the γ ray of 23.87 keV. The splitting has the sign of eQVzz, for the excited level's tabulated quadrupole moment Q of −132 mb (Stone, IAEA, INDC(NDS)-0833, 2021).", "The isomer shift is against CaSnO₃ or SnO₂, from the density at the nucleus by a straight line that is fitted to the measured shifts of 27 sites. How well it ranks similar crystals hasn't been tested.", "Spin–orbit coupling is left out, which can move the gradients at and beside Sn. In our tests it moved some heavy elements' by next to nothing, and Bi's in Bi₂Se₃ by over half."], "values": {"sites": {"Sn": {"isomer_shift_mm_per_s": 1.89, "quadrupole_splitting_mm_per_s": 1.44, "Vzz_1e21_V_per_m2": -17.3, "asymmetry": 0.17, "Vzz_axis": "along a"}}}, "structure": {"cell": {"a": 4.502, "b": 14.554, "c": 3.512}, "sites": [["Y", "4i", 0, 0.1213, 0], ["Al", "4j", 0, 0.2959, 0.5], ["Sn", "2c", 0.5, 0, 0.5]], "relaxed_in": "r²SCAN", "starting_structure": "a calculated one from the Alexandria database"}, "ground_state": {"method": "r²SCAN", "program": "dft", "energy_above_hull_meV_per_atom": 92, "magnetic_order": "none"}, "notes_on_the_results": {"notes": ["By Löwdin's projections, Sn's valence shell holds 1.34 s and 2.90 p electrons, of which the p orbital along the axis of Vzz holds 1.14 electrons, and the two across it 0.88 each on average. These counts move charge from anions to cations, so they compare only between sites with like neighbours, and to about 0.03 electron. In our tests such counts followed large changes of a gradient, but not always those of about 10%. In a few test crystals an s electron was worth about +3.6 mm/s of shift, and a p electron −0.4."]}, "run_times": {"this_property": ["r²SCAN single point with electric field gradients (5 atoms, 3,456 k-points): 8 s on 16 vCPUs (AMD EPYC).", "r²SCAN single point with electric field gradients (5 atoms, 1,728 k-points): 17 s on 4 vCPUs (Intel Xeon).", "r²SCAN single point (5 atoms, 768 k-points): 13 s on 4 vCPUs (Intel Xeon).", "Together these used 4.1 vCPU-minutes."]}}